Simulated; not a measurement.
{"formula": "Ag2F", "space_group": "P-3m1", "property": "surface energy and work function", "of": {"face": "(1 0 -1 0)", "termination": "Ag, with F at 0.86 Å beneath it as cut"}, "method": {"name": "r²SCAN on a slab", "program": "dft", "known_error": "In our r²SCAN tests, work functions were 0.2 eV too low on average and up to 0.7 (37 faces of 16 crystals), and five elements' mean surface energies within 21% of measurement; compounds' are untested."}, "notes": ["The surface stress is rough: in our test on one face of a metal, it went from 0.8 to 1.9 N/m with the mesh and the thickness.", "The cut breaks 35.0 Ag–Ag (2.81 to 2.99 Å) and 11.7 Ag–F (2.46 Å) bonds per nm², for the two new faces together.", "The slab is bare and stoichiometric. A learned potential (PET-OMat) chose its cut and starting positions, from which r²SCAN relaxed it, with its middle held. A reconstruction may have been missed, and no other thickness was tried."], "values": {"surface_energy_J_per_m2": 0.77, "work_function_eV": 4.89, "tensile_surface_stress_averaged_over_directions_N_per_m": 0.4, "outer_atoms_move_out_from_slab_middle_A": {"Ag": -0.43}}, "structure": {"cell": {"a": 2.995, "c": 5.723}, "sites": [["Ag", "2d", "1/3", "2/3", 0.3068], ["F", "1a", 0, 0, 0]], "relaxed_in": "r²SCAN", "starting_structure": "a measured one from the Crystallography Open Database", "slab": {"atoms": 18, "thickness_A": 15.6, "surface_cell": {"a": 2.99, "b": 5.72, "gamma": 90.0}}}, "ground_state": {"method": "r²SCAN", "program": "dft", "energy_above_hull_meV_per_atom": 0, "magnetic_order": "none"}, "notes_on_the_results": {"notes": ["Another cut of this face gives 0.74 J/m²."]}, "run_times": {"this_property": ["The learned potential PET-OMat, first guess at the structure, which DFT may not use (3 atoms): 15 s on 4 vCPUs (Intel Xeon).", "The learned potential PET-OMat, screening and relaxations of candidate slabs, 3 runs (at most 112 atoms): from 23 s (1 face) to 2.2 min (13 faces) on 16 vCPUs (Intel Xeon), summing to 3.1 min.", "r²SCAN relaxation in a fixed cell, 4 runs (cell with vacuum): from 21 s (18 atoms, 91 k-points, 5 steps) to 52 s (36 atoms, 49 k-points, 4 steps) on 16 vCPUs (AMD EPYC), summing to 2.2 min.", "r²SCAN single point, 6 runs: from 17 s (6 atoms, 2,508 k-points) to 1.8 min (36 atoms, 100 k-points, cell with vacuum) on 16 vCPUs (AMD EPYC), summing to 4.4 min.", "r²SCAN single point, 2 runs (3 atoms): 45 s (4,750 k-points) and 46 s (4,788 k-points) on 4 vCPUs (AMD EPYC).", "Together these used 2.7 vCPU-hours.", "These runs were for 4 cuts of its faces together."]}}